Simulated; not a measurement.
{"formula": "NbCoP", "space_group": "Pnma", "property": "magnetocrystalline anisotropy and orbital moments", "method": {"name": "r²SCAN with spin–orbit coupling, in the projected form, by second variation, summed by tetrahedra, without the spins' canting", "program": "dft", "known_error": "On 20 ferromagnetic metals in our tests, given their measured structures and orders, it had the measured easy direction for 16 and the anisotropy constant within a factor of two for 10, but another order can reverse its sign. r²SCAN has no unique form for spins that can tilt. On 60 random magnets with small cells, in the DFT code but with smearing, older PAW data and coarser k-meshes, the spin–orbit part in its multicollinear form, which we trust less, differed from the projected form's by a median of 21%, and had the other sign for 6."}, "notes": ["The anisotropy field is 2K/M, the magnetic hardness is √(K/μ₀M²), and the bound on the energy product is for a coercivity as large as that field.", "The anisotropy is for 0 K, and includes the dipolar energy. We haven't tested the orbital moments against measurements.", "The remaining notes are on the crystal's structure and ground state.", "r²SCAN can give a metal moments that are too large, or that the real one lacks, and can choose the wrong order."], "values": {"anisotropy_constant_MJ_per_m3": 0.58, "anisotropy_energy_meV_per_magnetic_atom": 0.14, "easy_axis": "c", "hard_axis": "b", "direction_is_clear_of_the_k_point_error": true, "anisotropy_field_T": 6.1, "magnetic_hardness_parameter": 3.58, "bound_on_the_energy_product_kJ_per_m3": 11, "spin_magnetisation_T": 0.24, "orbital_moments_μB": {"spins along c": {"Co": 0.03}, "spins along a": {"Co": 0.025}}}, "structure": {"cell": {"a": 6.11, "b": 3.578, "c": 6.951}, "sites": [["Nb", "4c", 0.0218, 0.25, 0.1724], ["Co", "4c", 0.1436, 0.25, 0.5644], ["P", "4c", 0.2803, 0.25, 0.881]], "relaxed_in": "r²SCAN", "starting_structure": "a calculated one from the Materials Project"}, "ground_state": {"method": "r²SCAN", "program": "dft", "energy_above_hull_meV_per_atom": 0, "magnetic_order": "ferromagnetic"}, "notes_on_the_results": {"notes": ["Spin–orbit coupling is added to the collinear state by second variation. In r²SCAN the spin moments within atomic spheres are Nb 0.05, Co 0.76 μB.", "The easiest direction is c. Spins along a cost 0.137 meV per magnetic atom more, and along b, the hardest, 0.160. The barrier between the first two is K = 0.58 MJ/m³, to within about 0.03 from the k-points and how they are summed.", "In meV per magnetic atom, the energy along a less that along c is made of +0.123 from spin–orbit coupling in second variation with smearing, +0.016 from removing the smearing and −0.001 from the dipolar fields between the atoms (without a sample's shape). Half the change in each element's spin–orbit energy is Nb +0.035, Co +0.086, P +0.000. That splits what two elements cause together equally between them, and would add up to the first part if second order were exact.", "Orbital moments are means over a site's atoms, projected on orthogonalised (Löwdin) atomic orbitals, in second variation, and positive where parallel to the atom's spin.", "The dipolar part is summed over the spin density of the run without spin–orbit coupling. It leaves out each atom's field on itself, taking an atom to be all the points that lie nearest to it.", "In its projected form, r²SCAN sees the spin density only along the direction that is being tested, so a tilt of the spins away from that direction has no exchange field. Symmetry lets the spins cant when they lie along some of these directions. The projected form leaves out the energy of that canting, which can exceed the whole anisotropy, and reverse its sign.", "The finest k-mesh has 2,048 points. The directions' energies are summed on it by tetrahedra, which have no smearing but converge more slowly with the k-mesh. The density, the spin and orbital moments and the elements' shares have a Gaussian smearing of 0.1 eV. The PAW data and the cutoff, of 561 eV, are the defaults of the DFT code."]}, "run_times": {"this_property": ["r²SCAN single point (12 atoms, 256 k-points, spin-polarised): 27 s on 4 vCPUs (Intel Xeon).", "NumPy and SciPy, dipolar sum over the spin density: 6 s on 4 vCPUs (Intel Xeon).", "r²SCAN single point with force-theorem magnetic anisotropy, continued from the converged state (12 atoms, 256 k-points, 2,048-point k-mesh for the non-self-consistent bands, spin-polarised): 5.2 min on 4 vCPUs (Intel Xeon).", "Together these used 23 vCPU-minutes."]}}